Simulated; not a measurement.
{"formula": "BaCu2SiSe3S", "space_group": "P1", "property": "Pockels effect", "method": {"name": "r²SCAN perturbation theory for χ⁽²⁾, the Raman tensors and the Born charges, and r²SCAN+rVV10 finite displacements for the vibrations at Γ, in a clamped cell at 0 K and at low optical frequency", "program": "The DFT code, with our own scripts for combining those by Veithen, Gonze and Ghosez's formula", "known_error": "The error of these figures isn't known, since our tests against measurement counted no such run."}, "notes": ["Copper's filled 3d levels lie too high in r²SCAN, which often makes the gap far too narrow, so the electrons' response may be several times too large.", "The remaining notes are on the crystal's structure and ground state.", "r²SCAN+rVV10 puts Cu's and Ag's filled d levels too high, so such a compound's gap is typically 0.6 to 1.1 eV too narrow, and can close."], "caution": "Some of these results are doubtful; see the notes after them.", "structure": {"cell": {"a": 6.351, "b": 6.191, "c": 6.464, "alpha": 78.85, "beta": 61.42, "gamma": 59.36}, "sites": [["Ba", "1a", 0, 0, 0], ["Cu", "1a", 0.4793, 0.2939, 0.5899], ["Cu", "1a", 0.3563, 0.7607, 0.3966], ["Si", "1a", -0.0136, 0.5081, 0.516], ["Se", "1a", 0.3698, 0.4806, 0.1876], ["Se", "1a", 0.5993, 0.852, 0.513], ["Se", "1a", 0.9336, 0.1719, 0.5038], ["S", "1a", 0.0267, 0.5196, 0.8213]], "relaxed_in": "r²SCAN+rVV10", "starting_structure": "a calculated one from the Open Quantum Materials Database"}, "values": {"largest_r_pm_per_V": null, "largest_n3r_pm_per_V": null, "largest_n3r_over_the_permittivity_along_the_field_pm_per_V": null}, "ground_state": {"method": "r²SCAN+rVV10", "program": "dft", "energy_above_hull_meV_per_atom": 51, "magnetic_order": "none"}, "notes_on_the_results": {"notes": ["This run failed a check, so its figures are only in these notes, as calculated, and aren't given as values. The polar vibrations' springs are so weak, above all that of the one at 20 cm⁻¹, that an error of 0.06 eV/Å² in the force constants could change the result by more than a quarter. That vibration's kinetic energy is 68% Cu and 19% Se.", "The electrons' response keeps r²SCAN's own gap, which is about 1.4 eV on its k-mesh, though a mesh can miss the band edges. The cell is clamped, as above its acoustic resonances, so the part that a piezoelectric strain adds is left out.", "r in pm/V, with its electrons' and its ions' parts in brackets, and x along a and y in the plane of a and b: r₆₃ = −6.26 (−0.24, −6.02), r₃₁ = −4.57 (−2.10, −2.46), r₆₂ = +4.24 (+0.67, +3.56), r₄₃ = −3.96 (+0.22, −4.19), r₂₃ = +3.92 (−0.24, +4.16), r₂₂ = −3.49 (−0.99, −2.50), and the other independent entries are smaller.", "The largest coefficient for any polarisation of the light and direction of the field is 12.7 pm/V, for light polarised at θ = 81° from z and φ = −54° from x, and a field at θ = 44° from z and φ = −53° from x. The clamped permittivity along that field is 20.1.", "Of that coefficient, taken as positive, the electrons give +0.83 pm/V and the ions +11.9. The ions' largest part comes from the vibration at 20 cm⁻¹ (+11.9 pm/V, with its kinetic energy 68% on Cu and 19% on Se). With the force constants stiffer by an assumed error of 0.06 eV/Å², the largest r would be about 8.09 pm/V. With them as much softer, it could change far more.", "The electrons' refractive index n at low frequency is 2.262 for light polarised at θ = 2° from z and φ = −91° from x; 2.628 at θ = 89° from z and φ = 47° from x; 2.675 at θ = 89° from z and φ = 137° from x (x lies along a, and z is normal to a and b). A field E changes the refractive index n by −n³rE/2.", "The product n³r reaches 240 pm/V, for about the same light and field as r.", "The ratio of n³r to the clamped permittivity along the field reaches 11.9 pm/V, for light polarised at θ = 84° from z and φ = −52° from x, and a field at θ = 60° from z and φ = −42° from x. There n is 2.665, the clamped permittivity is 19.1, and r is 12.0 pm/V, of which the electrons give +1.27 pm/V and the ions +10.8. The ions' largest part comes from the vibration at 20 cm⁻¹ (+10.6 pm/V, with its kinetic energy 68% on Cu and 19% on Se). With the force constants stiffer by an assumed error of 0.06 eV/Å², the r in the largest n³r over the permittivity would be about 7.86 pm/V. With them as much softer, it could change far more.", "The remaining notes are on the crystal's structure and ground state.", "The crystal's relaxation moved far from the starting structure."]}, "run_times": {"this_property": ["r²SCAN DFPT Raman tensors and χ⁽²⁾ with their ground state (8 atoms, 4×4×4 k-mesh, 6×6×6 k-mesh for the density and further k-points of its own for the field's response): 3.2 min on 16 vCPUs (AMD EPYC).", "r²SCAN+rVV10 finite-difference Γ-point phonons with their ground state (8 atoms, 5×5×5 k-mesh): 4.4 min on 16 vCPUs (Intel Xeon).", "r²SCAN DFPT permittivity and Born charges with their ground state (8 atoms, 5×5×5 k-mesh, further k-points of its own for the field's response): 53 s on 16 vCPUs (AMD EPYC).", "Together these used 2.3 vCPU-hours."]}}